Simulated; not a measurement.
{"formula": "Sr3ZrSi2O9", "space_group": "P2_1/c", "property": "spin–orbit splittings at the band edges", "method": {"name": "r²SCAN with spin–orbit coupling", "program": "dft", "known_error": "In our tests on 11 semiconductors with no atom heavier than tellurium, r²SCAN's split-off energies were typically 5% under the measured ones (in Carrier and Wei, arXiv:cond-mat/0403409), while its gaps are usually too narrow, and its spin splittings have had only one test against measurement (Sakano et al., arXiv:1205.3005)."}, "notes": ["The bands, and so the gap, were made self-consistent with spin–orbit coupling, with no atom moved.", "The crystal has an inversion, which with time reversal keeps every level twofold, so no band's spins are split.", "Coordinates of k are in the reciprocal axes of the conventional cell.", "The remaining notes are on the crystal's structure and ground state.", "The gap in r²SCAN is typically 20 to 30% too narrow, by our tests."], "values": {"r²SCAN_gap_without_the_coupling_eV": 5.15, "r²SCAN_gap_with_the_coupling_eV": 5.15, "valence_top_at": "near k = (0.5, 0.08, 0)", "conduction_bottom_at": "Γ", "valence_spin_splitting_meV": 0, "valence_spin_splitting_coefficient_α_eV_Å": 0, "conduction_spin_splitting_meV": 0, "conduction_spin_splitting_coefficient_α_eV_Å": 0}, "structure": {"cell": {"a": 7.597, "b": 10.368, "c": 10.943, "beta": 91.24}, "sites": [["Sr", "4e", 0.1182, 0.1594, 0.0804], ["Sr", "4e", 0.3688, 0.0796, 0.3856], ["Sr", "4e", 0.3697, 0.6841, 0.4053], ["Zr", "4e", 0.1192, 0.5582, 0.1122], ["Si", "4e", 0.1679, 0.6271, 0.6897], ["Si", "4e", 0.4069, 0.137, 0.7966], ["O", "4e", 0.0821, 0.5074, 0.7628], ["O", "4e", 0.0889, 0.1104, 0.5078], ["O", "4e", 0.1061, 0.7302, 0.2334], ["O", "4e", 0.1462, 0.6014, 0.5453], ["O", "4e", 0.3147, 0.0051, 0.7486], ["O", "4e", 0.3259, 0.6118, 0.0176], ["O", "4e", 0.359, 0.2368, 0.2154], ["O", "4e", 0.3797, 0.6132, 0.7315], ["O", "4e", 0.3813, 0.1646, 0.9401]], "relaxed_in": "r²SCAN", "starting_structure": "a guess, made by putting other elements into another crystal's structure, and relaxing or resizing it with learned potentials"}, "ground_state": {"method": "r²SCAN", "program": "dft", "energy_above_hull_meV_per_atom": 0, "magnetic_order": "none"}, "notes_on_the_results": {"notes": ["Without the coupling, neither edge is a threefold level that lies clear of the other bands, so no split-off energy is given."]}, "run_times": {"this_property": ["r²SCAN+SOC single point with band energies (60 atoms, 12 k-points, with a search for the band edges over many further k-points): 67 s on 16 vCPUs (AMD EPYC)."]}}